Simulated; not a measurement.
{"formula": "LiCaBi", "space_group": "P-62m", "property": "orbital make-up of the electronic states", "method": {"name": "r²SCAN+rVV10, with Löwdin's projections of the states", "program": "our DFT code", "known_error": "In our tests on 61 crystals, our DFT code and VASP agreed within 0.05 eV on a centre and 1 point on a share nine times in ten, but another choice of orbitals often changes a share by 10 to 60% of itself, and typically moves a centre by 0.1 eV, or by 0.3 for an early metal's d and 0.7 for a metal's p."}, "notes": ["Our DFT code projects the states on free atoms' orbitals, made orthogonal by Löwdin's method, and our own script averages over energy, so counts and shares are approximate.", "A shell's centre is the mean energy of the middle 80% of its filled states, over all its element's atoms, and its marks are the means around their 10% and 90% points. Its count includes its share of the bonds, so a formally empty shell has one too.", "Energies are from the valence-band top, and states are counted down to −17 eV. A shell may have gaps between its marks, so its centre is a mean and needn't be a level. Weight in a distant band can pull a mark far out, and the centre too.", "The shares of the highest filled and the lowest empty state are means over any states that are degenerate with them. Those within 0.3 eV can differ, since a flatter band nearby can outweigh that state.", "The rest of the states lies in shells that aren't named, such as most elements' outer s, or in no orbital, as between the atoms. Most metals' empty p shells aren't projected on, so their neighbours' counts and shares take in part of that weight.", "The empty d shell of Ca is projected on for the shares, and not for the counts.", "The d shell of Ca is wide enough to take in part of the neighbours' states, so its weight in the filled states can be too high.", "These states are calculated without spin–orbit coupling, which would split Bi 6p, and could mix or swap the make-up of the band edges.", "The remaining notes are on the crystal's structure and ground state.", "The ground state's two gaps alone don't show whether spin–orbit coupling has inverted the bands.", "Without spin–orbit coupling, the gap in r²SCAN+rVV10 of a compound of Pb, Bi or Po can be far wider than the real one, as it is in PbTe and Bi₂Te₃.", "With spin–orbit coupling a gap in r²SCAN+rVV10 is usually too narrow, unless the bands are inverted, so it needn't be nearer the real one than the gap without."], "caution": "The crystal's structure or ground state is in some doubt; see the notes after the results.", "values": {"filled_shells": {"Bi 6s": {"electrons_per_atom": 1.8, "centre_eV": -10.29, "lower_mark_eV": -10.6, "upper_mark_eV": -9.4}, "Bi 6p": {"electrons_per_atom": 4.9, "centre_eV": -1.73, "lower_mark_eV": -3.0, "upper_mark_eV": -0.7}}, "shares_within_0.3_eV_of_the_valence_band_top_percent": {"Bi 6p": 82, "Ca 3d": 16, "the rest": 2}, "shares_within_0.3_eV_of_the_conduction_band_bottom_percent": {"Ca 3d": 72, "Bi 6s": 3, "Bi 6p": 3, "the rest": 23}, "shares_of_the_highest_filled_state_percent": {"Bi 6p": 89, "Ca 3d": 10, "the rest": 1}, "shares_of_the_lowest_empty_state_percent": {"Ca 3d": 59, "Bi 6s": 9, "the rest": 32}}, "structure": {"cell": {"a": 7.661, "c": 4.626}, "sites": [["Li", "3f", 0.2365, 0, 0], ["Ca", "3g", 0.5748, 0, 0.5], ["Bi", "1b", 0, 0, 0.5], ["Bi", "2c", "1/3", "2/3", 0]], "relaxed_in": "r²SCAN+rVV10", "starting_structure": "a calculated one from the Open Quantum Materials Database"}, "ground_state": {"method": "r²SCAN+rVV10", "program": "our DFT code", "energy_above_hull_meV_per_atom": 6, "magnetic_order": "none"}, "notes_on_the_results": {"notes": ["The remaining notes are on the crystal's structure and ground state.", "The crystal lies 6 meV per atom above another structure of this formula, one from the Materials Project in space group Pnma."]}, "run_times": {"this_property": ["Our DFT code, r²SCAN+rVV10 single point with density of states, 2 runs (9 atoms, 96 k-points, 972-point k-mesh for the density of states): 26 s each on 16 vCPUs (Intel Xeon).", "Of these, the runs added for the analysis of the shells (methods run: r²SCAN+rVV10) used 6.9 vCPU-minutes.", "Of these, the runs added for the analysis of the band edges (methods run: r²SCAN+rVV10) used 6.9 vCPU-minutes.", "A calculation may also rest on runs that weren't added for it."]}}